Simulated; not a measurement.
{"formula": "Ga2NpF6", "space_group": "P-3m1", "property": "refractive index and optical absorption", "method": {"name": "r²SCAN+rVV10 by independent particles, moved to HSE06's gap, without excitons, local fields, phonons or spin–orbit coupling", "program": "dft", "known_error": "We have no test on magnets, and in our tests on 54 other crystals with direct gaps over 1.2 eV, it missed the refractive index measured below the gap by 3% on average."}, "notes": ["Spin–orbit coupling, which is left out, splits a partly filled f shell, and may change the gap and this spectrum markedly.", "The onsets share the error of HSE06's gap. We have no test on such magnets, and in our tests on four magnetic dioxides of actinides HSE06 missed the measured gap by 0.3 eV on average.", "The remaining notes are on the crystal's structure and ground state.", "A partly filled 5f shell has several states in r²SCAN, and a calculation can end in one that is up to 0.1 eV per atom above the lowest, with another gap and another ranking of the magnetic orders.", "The ground state's moments on neptunium are the spins alone, without the orbital moments that spin–orbit coupling brings. The real moments on neptunium, and their order, may be quite different, or they may vanish.", "r²SCAN puts the filled 5f levels of neptunium too high and the empty ones too low, so the real gap may be much wider than r²SCAN's, as it was by 1.5 to 2 eV in our tests of three dioxides. Spin–orbit coupling, which is left out, splits the 5f bands of neptunium, and may change the band gap markedly.", "r²SCAN+rVV10 can choose the wrong magnetic order, or give one to a crystal that really has none."], "values": {"refractive_index_at_long_wavelengths": 1.84, "electronic_permittivity": 3.39, "refractive_index_at_589_nm": 2.19, "refractive_index_at_589_nm_by_polarisation": {"across c": 2.21, "along c": 2.16}, "birefringence_at_long_wavelengths": 0.107, "birefringence_at_589_nm": 0.042, "abbe_number": null, "onset_of_direct_absorption_at_1_per_μm_eV": 2.11, "onset_above_band_gap_eV": 0.26, "onset_of_direct_absorption_at_10_per_μm_eV": 2.9, "direct_absorption_at_589_nm_per_μm": 0.9, "efficiency_of_an_ideal_solar_cell_0.5_μm_thick_by_direct_absorption_percent": 17.8}, "structure": {"cell": {"a": 5.827, "c": 6.071}, "sites": [["Ga", "2d", "1/3", "2/3", 0.4324], ["Np", "1a", 0, 0, 0], ["F", "6i", 0.1744, 0.8256, 0.2101]], "relaxed_in": "r²SCAN+rVV10", "starting_structure": "a calculated one from the Alexandria database"}, "ground_state": {"method": "r²SCAN+rVV10", "program": "dft", "energy_above_hull_meV_per_atom": 288, "magnetic_order": "antiferromagnetic"}, "notes_on_the_results": {"notes": ["Every transition is moved up by 0.78 eV, which makes the least direct gap 1.85 eV, as in HSE06. That is also its band gap, to within 0.02 eV.", "The transition across r²SCAN+rVV10's least direct gap is forbidden or nearly so: its Kane energy 2|p|²/m is under 0.01 eV. The first transition at that point whose mean Kane energy is 1 eV or more lies 2.86 eV higher.", "The polarisations' onsets lie close together: their spread, from where one reaches 1 per μm to where all do, is 0.05 eV.", "Up to 9 eV, the mean ε₂, smoothed by 0.1 eV, has 5 peaks, of which the lowest in energy and the most prominent are 1.3 at 3.1 eV, 7.3 at 4.8 eV, 2.8 at 7.1 eV and 2.9 at 8.1 eV.", "Light of 589 nm lies above the direct gap, so the index there is the real part of a complex one, which we haven't tested and which can change fast with the wavelength. The mean index doesn't rise from 656 nm to 486, where it is 2.01 and 1.98, so it has no Abbe number.", "Sunlight (AM1.5G) offers 18.4 mA/cm² above the band gap of 1.84 eV, of which a film 500 nm thick on a mirror, with no reflection at its front, absorbs 12.6. With only the radiative loss of a perfect absorber with that gap, a film's efficiency would be 17.8%.", "In a magnet one shift for all transitions is crude, and those within an ion's own shell, which colour many such crystals, are missing. Local fields would lower the index and the absorption most for light polarised perpendicular to its layers. In our tests on four layered semiconductors, that index less the one within the layers was 0.2 to 0.6 too high, so a large birefringence may be half the real one, and a small one many times too small or of the wrong sign. With Np, spin–orbit coupling could lower the edge by anything from almost nothing to about 1.2 eV, and no value from this spectrum is corrected for that. If p, d or f levels of Np form a band edge, spin–orbit coupling mixes them, which can brighten a weak or forbidden transition, though not one that parity forbids. r²SCAN+rVV10 misplaces the f levels of Np, so the transitions from or to them are unreliable."]}, "run_times": {"this_property": ["HSE06 single point with band energies (18 atoms, 36 k-points, bands at 3 k-points, spin-polarised): 9.6 min on 16 vCPUs (AMD EPYC).", "HSE06 single point with band energies (18 atoms, 36 k-points, bands at 3 k-points, spin-polarised): 1.9 min on 32 vCPUs (AMD EPYC).", "PBEsol+U single point, 6 runs (18 atoms, 9 k-points, spin-polarised): 7 to 52 s each on 4 vCPUs, summing to 2.3 min.", "PBEsol+U search for the lowest filling of the orbitals (18 atoms, 9 k-points, spin-polarised, light settings): 5.0 min on 4 vCPUs (Intel Xeon).", "r²SCAN+rVV10 single point with independent-particle optics, 2 runs (18 atoms, 144 k-points, spin-polarised): 24 s (1 k-point for the optics, 50 empty bands) and 15 min (93 empty bands, k·p interpolation between the k-points) on 16 vCPUs (AMD EPYC).", "Together these used 8.2 vCPU-hours."]}}